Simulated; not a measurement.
{"formula": "La6IrPd3", "space_group": "P2_1/c", "property": "Mössbauer parameters", "of": {"nucleus": "193Ir"}, "method": {"name": "r²SCAN", "program": "dft", "known_error": "These runs use's own PAW data, which differ from the ground state's."}, "notes": ["Spin–orbit coupling is left out, which can move the gradients at and beside Ir. In our tests it moved some heavy elements' by next to nothing, and Bi's in Bi₂Se₃ by over half."], "structure": {"cell": {"a": 7.132, "b": 7.786, "c": 12.913, "beta": 122.22}, "sites": [["La", "4e", 0.0856, 0.0602, 0.2437], ["La", "4e", 0.2556, 0.6842, 0.0849], ["La", "4e", 0.3923, 0.1752, 0.0727], ["Ir", "2a", 0, 0, 0], ["Pd", "2d", 0.5, 0, 0.5], ["Pd", "4e", 0.3093, 0.1078, 0.762]], "relaxed_in": "r²SCAN", "starting_structure": "a calculated one from the Alexandria database"}, "values": {"sites": {"Ir": {"isomer_shift_mm_per_s": 3.94, "quadrupole_splitting_mm_per_s": 2.23, "Vzz_1e21_V_per_m2": 14.3, "asymmetry": 0.27, "Vzz_axis": "at 13° to its shortest bond (to La)"}}}, "ground_state": {"method": "r²SCAN", "program": "dft", "energy_above_hull_meV_per_atom": 53, "magnetic_order": "none"}, "notes_on_the_results": {"notes": ["The parameters are for atoms at rest. Velocities are for the γ ray of 73 keV. The splitting has the sign of eQVzz, for the ground level's tabulated quadrupole moment Q of +751 mb (Stone, IAEA, INDC(NDS)-0833, 2021).", "By Löwdin's projections in the DFT code, Ir's d orbitals hold 8.07 electrons, and dxy + dx²−y² − (dxz + dyz)/2 − dz² is +0.01, with z along the axis of Vzz. These counts move charge from anions to cations, so they compare only between sites with like neighbours, and to about 0.03 electron. A positive imbalance makes Vzz more positive, but uneven p orbitals, which aren't counted, often outweigh it.", "The isomer shift is against Ir metal, from the density at the nucleus by a straight line that is fitted to the measured shifts of 7 sites. So few sites make the known error itself unsure, and five of them are complex ions, which we calculated in salts of our own choice."]}, "run_times": {"this_property": ["r²SCAN single point with electric field gradients (20 atoms, 336 k-points): 2.6 min on 16 vCPUs (Intel Xeon).", "r²SCAN single point with electric field gradients on a coarser k-mesh as a check (20 atoms, 168 k-points): 2.9 min on 4 vCPUs (Intel Xeon).", "r²SCAN single point (20 atoms, 168 k-points): 95 s on 16 vCPUs (Intel Xeon).", "Together these used 78 vCPU-minutes."]}}